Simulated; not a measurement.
{"formula": "TlBCl4", "space_group": "P-42_1c", "property": "band gap under pressure", "method": {"name": "r²SCAN+rVV10, from cells of slightly less and more volume with the shape and atoms relaxed, at 0 K", "program": "dft", "known_error": "In our tests of r²SCAN on nine mostly stiff crystals without moments, the gap's dE/d ln V was on average 1.0 eV from the measured one and its dE/dP 7 meV per GPa, though a soft crystal's error per GPa can be many times that."}, "notes": ["The slopes leave out spin–orbit coupling, which can change them.", "The remaining notes are on the crystal's structure and ground state.", "Without spin–orbit coupling, the gap in r²SCAN+rVV10 of a halide of Tl or Pb is typically about 10% too narrow.", "With spin–orbit coupling a gap in r²SCAN+rVV10 is usually too narrow, so it needn't be nearer the real one than the gap without."], "caution": "Some of these results are doubtful; see the notes after them.", "structure": {"cell": {"a": 6.261, "c": 8.007}, "sites": [["Tl", "2a", 0, 0, 0], ["B", "2b", 0, 0, 0.5], ["Cl", "8e", 0.081, 0.2287, 0.366]], "relaxed_in": "r²SCAN+rVV10", "starting_structure": "a calculated one, made by putting other elements into a structure from the Materials Project or the Crystallography Open Database and relaxing it with the learned potential PET-OMat"}, "values": {"gap_slope_with_pressure_meV_per_GPa": -31.7, "gap_slope_with_log_volume_eV": 0.51, "least_direct_gap_slope_with_log_volume_eV": 0.44, "hydrostatic_bulk_modulus_GPa": 16.0}, "ground_state": {"method": "r²SCAN+rVV10", "program": "dft", "energy_above_hull_meV_per_atom": 11, "band_gap_eV": 5.05, "band_gap_with_spin_orbit_eV": 4.55, "magnetic_order": "none"}, "notes_on_the_results": {"notes": ["With 2% less and more volume (steps of 0.02 in ln V), and the shape and atoms relaxed, the pressure changes by +0.35 and −0.29 GPa, which is a bulk modulus of 16.0 GPa. Each 1% of volume changes a by 0.35% and c by 0.29%.", "The r²SCAN+rVV10 gap changes by −11 meV when squeezed and by +9 meV when stretched, so dE/d ln V is 0.51 eV and dE/dP is −31.7 meV per GPa.", "The least direct gap changes by −10 meV when squeezed and by +7 meV when stretched, so its dE/d ln V is 0.44 eV and its dE/dP is −27.5 meV per GPa.", "A small strain leads to a lower energy, so the structure may be unstable, and these results are for it with its symmetry kept.", "A slope of under 1 eV in the volume is within the method's error, so even its sign is unsure.", "The remaining notes are on the crystal's structure and ground state.", "The crystal lies 11 meV per atom above another structure of this formula, one built by analogy with a form of TlAlBr₄, in space group P2/c."]}, "run_times": {"this_property": ["r²SCAN+rVV10 relaxation in a fixed cell, 5 runs (12 atoms, 150 k-points): from 5 s (2 steps) to 13 s (4 steps) on 16 vCPUs, summing to 45 s.", "r²SCAN+rVV10 single point with band energies, 3 runs (12 atoms, 36 k-points, bands at 19 k-points): 14 to 18 s each on 4 vCPUs (Intel Xeon), summing to 47 s.", "Together these used 15 vCPU-minutes."]}}